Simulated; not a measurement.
{"formula": "TiMnCo", "space_group": "Imma", "property": "relaxed structure and formation energy", "method": {"name": "r²SCAN", "program": "dft", "known_error": "On magnetic metals in our tests, it missed measured formation enthalpies by 0.08 eV per atom and volumes by 2% on average. Its competing phases and elements may have used any of our builds. Put on one zero, their energies agreed within 0.13 meV per atom in nine of ten, but about one magnetic run in fifty ended in another state."}, "notes": ["A learned potential took the relaxation's first steps, and DFT finished it. No distortion of lower symmetry was looked for, except any that an order of spins or orbitals brings, so the crystal may be unstable against one.", "In our tests the cohesive energies of 22 transition metals missed by 0.4 eV per atom on average, and a compound carries its elements' errors in proportion.", "The states at the Fermi level are averaged over about 0.1 eV.", "The formation energy is relative to ω-Ti (lower in r²SCAN than its usual form), antiferromagnetic δ-Mn (lower in r²SCAN than its usual form) and ferromagnetic fcc Co (lower in r²SCAN than its usual form).", "Our list of phases has no other structure of this formula, so none was compared.", "r²SCAN puts the magnetic metals Cr, Fe and Co too low in energy beside many of their compounds, so one that has been made can seem unstable, most of all where that element is among its competing phases. In our tests, the formation energies of CoSb, Co₂P, Zr₂Co, HfCo₂, FeGe, FeSi and Cr₃Si lay about 0.1 to 0.2 eV per atom above measured ones, but those of Pt's alloys with Cr or Fe (CrPt₃, FePt, FePt₃ and Fe₃Pt) lay about as far below.", "r²SCAN can give a metal moments that are too large, or that the real one lacks, and can choose the wrong order."], "structure": {"cell": {"a": 5.088, "b": 4.806, "c": 6.641}, "sites": [["Ti", "4e", 0, 0.25, 0.6335], ["Mn", "4c", 0.25, 0.25, 0.25], ["Co", "4a", 0, 0, 0]], "relaxed_in": "r²SCAN", "before_relaxation": {"source": "a calculated one from the Alexandria database", "space_group": "Imma", "cell": {"a": 4.584, "b": 4.82, "c": 6.796}, "sites": [["Ti", "4e", 0, 0.25, 0.6214], ["Mn", "4c", 0.25, 0.25, 0.25], ["Co", "4a", 0, 0, 0]]}}, "values": {"formation_energy_eV_per_atom": -0.259, "energy_above_hull_meV_per_atom": 53, "cohesive_energy_eV_per_atom": 4.47, "band_gap_eV": 0.0, "states_at_fermi_level_per_eV_per_atom": 0.54, "unenhanced_sommerfeld_coefficient_mJ_per_K2_per_mol_of_atoms": 1.28, "density_g_per_cm3": 6.62, "volume_Å3_per_atom": 13.53, "magnetic_order": "ferrimagnetic", "kind_of_order_is_decided_in_this_method": true, "net_moment_μB_per_formula_unit": 3.04, "dimensions_of_bonding": 3, "is_polar": false, "nearest_neighbours_Å": {"Co–Co": 2.4, "Mn–Co": 2.41, "Ti–Co": 2.71}, "neighbours": {"Ti": "6 Co (2 at 2.71 and 4 at 2.95 Å), 6 Mn (4 at 2.83 and 2 at 2.85 Å) and 4 Ti (2 at 2.98 and 2 at 2.99 Å)", "Mn": "4 Co at 2.41 Å, 2 Mn at 2.54 Å and 6 Ti (4 at 2.83 and 2 at 2.85 Å) [icosahedron]", "Co": "2 Co at 2.40 Å, 4 Mn at 2.41 Å and 6 Ti (2 at 2.71 and 4 at 2.95 Å) [icosahedron]"}, "lowest_mixture_of_other_formulas": [{"formula": "Ti2MnCo3", "space_group": "P-3m1", "share_of_atoms": 0.667, "formation_energy_eV_per_atom": -0.4, "structure_is_by_analogy": true}, {"formula": "TiMn2", "space_group": "P6_3/mmc", "share_of_atoms": 0.333, "formation_energy_eV_per_atom": -0.134, "structure_is_from": "the Materials Project"}], "energy_above_that_mixture_meV_per_atom": 53}, "notes_on_the_results": {"notes": ["The hull is built from a list of measured and predicted phases of these elements, in the same method. Most of those were relaxed by a learned potential and then loosely by DFT, which in a few left the potential's cell as it was. Where a further search of such a phase's structure and magnetic order ended lower and lowers the hull, that result counts.", "The relaxed crystal is itself among the listed phases, one from Alexandria."]}, "run_times": {"relaxation_and_ground_state": ["The learned potential PET-OMat, first guess at the structure, which DFT may not use (6 atoms): 11 s on 4 vCPUs (AMD EPYC).", "r²SCAN single point, 3 runs (6 atoms, spin-polarised): from 40 s (576 k-points, light settings) to 2.0 min (5×5×5 k-mesh) on 4 vCPUs (AMD EPYC), summing to 3.8 min.", "r²SCAN relaxation, 10 runs (spin-polarised): from 8 s (6 atoms, 8×8×8 k-mesh, 2 steps) to 74 s (12 atoms, 240 k-points, 9 steps) on 16 vCPUs, summing to 3.8 min.", "r²SCAN single point, 12 runs: from 8 s (6 atoms, 8×8×8 k-mesh, light settings) to 1.8 min (12 atoms, 256 k-points, spin-polarised, light settings) on 4 vCPUs (AMD EPYC), summing to 8.2 min.", "r²SCAN single point, 9 runs (spin-polarised): from 13 s (6 atoms, 8×8×8 k-mesh, light settings) to 28 s (12 atoms, 256 k-points, light settings) on 16 vCPUs, summing to 2.7 min.", "r²SCAN single point with band energies (6 atoms, 10×10×10 k-mesh, bands at 433 k-points, spin-polarised): 18 s on 16 vCPUs (AMD EPYC).", "Together these used 2.6 vCPU-hours."]}}